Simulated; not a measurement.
{"series": "Reduction of Sb(V) with 3 × fluoride, at a net charge of q, to Sb(III), with a proton for each electron", "what_changes": "the net charge q, by protons", "about": "These values are gathered from the members' own records, and the series may have further members that aren't given here. A pair of members is compared in the methods that have both. The methods disagree on it if two put it in opposite orders, each by more than any stated margin, and it's otherwise too close to tell if one is within that margin. Signs are counted likewise. A percentage is null where the mean size is within the margin. Agreement between methods doesn't show that they're right.", "quantities": [{"quantity": "standard potential against the hydrogen electrode, in V, with 12 outer waters", "methods_and_checks": ["Single points in def2-TZVPD and SMD water, with any CCSD(T) in a local approximation (DLPNO) and near its basis limit, on B3LYP-D4's structures and vibrations of the lowest forms that a learned potential proposed, at 25 °C. Any CCSD(T) has ωB97M-V's outer waters. All methods share their arrangements, which scatter by about 6 kJ/mol a solute, so small differences between members may be chance. Against 76 potentials that were measured, or follow from measured constants, ωB97M-V's values with 12 outer waters were 0.20 V off on average (34% of their mean size), with a mean error of +0.12. The other methods' average misses were: PBE0-D3(BJ) 0.19, r²SCAN-D4 0.31, CCSD(T) 0.08 (on 12). Between like-charged cases that differ only in the ion or the ligand, the 104 changes were off by 35% of their measured mean size, and 96% of the 83 of 0.2 V or more had the right sign. Within one oxidation state, the 46 changes were off by 14% of their measured mean size, and 100% of the 35 of 0.2 V or more had the right sign. The check of ωB97M-V, whose marks were 0.3 V, 50% and 85%, was passed."], "members": [{"member": "q = −1", "note": "[SbF₃(OH)₃]⁻ + 2 H⁺ + 2 e⁻ ⇌ [SbF₃(OH)]⁻ + 2 H₂O.", "ωB97M-V": 0.46, "PBE0-D3(BJ)": 0.52, "r²SCAN-D4": 0.36, "CCSD(T)": 0.39}, {"member": "q = −2", "note": "[SbOF₃(OH)₂]²⁻ + 2 H⁺ + 2 e⁻ ⇌ [SbF₃(OH)₂]²⁻ + H₂O. Its record lists a doubt.", "ωB97M-V": 0.58, "PBE0-D3(BJ)": 0.6, "r²SCAN-D4": 0.46, "CCSD(T)": 0.46}], "agreement": {"margin": 0.05, "all methods": {"on_each_member's_sign": {"agree": 2, "disagree": 0}, "on_each_pair's_order": {"agree": 1, "disagree": 0}}, "PBE0-D3(BJ) against ωB97M-V": {"on_each_member's_sign": {"agree": 2, "disagree": 0}, "on_each_pair's_order": {"agree": 1, "disagree": 0}, "mean_difference": 0.04, "mean_absolute_difference_as_percent_of_the_mean_size": 7.7, "mean_absolute_difference_in_changes_between_members_as_percent_of_their_mean_size": 33.3}, "r²SCAN-D4 against ωB97M-V": {"on_each_member's_sign": {"agree": 2, "disagree": 0}, "on_each_pair's_order": {"agree": 1, "disagree": 0}, "mean_difference": -0.11, "mean_absolute_difference_as_percent_of_the_mean_size": 21.2, "mean_absolute_difference_in_changes_between_members_as_percent_of_their_mean_size": 16.7}, "CCSD(T) against ωB97M-V": {"on_each_member's_sign": {"agree": 2, "disagree": 0}, "on_each_pair's_order": {"agree": 1, "disagree": 0}, "mean_difference": -0.095, "mean_absolute_difference_as_percent_of_the_mean_size": 18.3, "mean_absolute_difference_in_changes_between_members_as_percent_of_their_mean_size": 41.7}}}, {"quantity": "standard potential against the hydrogen electrode, in V, with no outer waters", "methods_and_checks": ["Single points in def2-TZVPD and SMD water, with any CCSD(T) in a local approximation (DLPNO) and near its basis limit, on B3LYP-D4's structures and vibrations of the lowest forms that a learned potential proposed, at 25 °C. Each species' form was chosen by ωB97M-V, allowing for outer waters, and so needn't be its lowest without them, or in another method. Against 76 potentials that were measured, or follow from measured constants, ωB97M-V's values with no outer waters were 0.47 V off on average (83% of their mean size), with a mean error of +0.43. The other methods' average misses were: PBE0-D3(BJ) 0.36, r²SCAN-D4 0.27, LC-ωPBE-D3(BJ) 0.44, CCSD(T) 0.29 (on 12). Between like-charged cases that differ only in the ion or the ligand, the 104 changes were off by 29% of their measured mean size, and 99% of the 83 of 0.2 V or more had the right sign. Within one oxidation state, the 46 changes were off by 18% of their measured mean size, and 100% of the 35 of 0.2 V or more had the right sign. The check of ωB97M-V, whose marks were 0.3 V, 50% and 85%, was missed."], "members": [{"member": "q = −1", "note": "[SbF₃(OH)₃]⁻ + 2 H⁺ + 2 e⁻ ⇌ [SbF₃(OH)]⁻ + 2 H₂O.", "ωB97M-V": 0.56, "PBE0-D3(BJ)": 0.58, "r²SCAN-D4": 0.43, "LC-ωPBE-D3(BJ)": 0.49, "CCSD(T)": 0.48}, {"member": "q = −2", "note": "[SbOF₃(OH)₂]²⁻ + 2 H⁺ + 2 e⁻ ⇌ [SbF₃(OH)₂]²⁻ + H₂O. Its record lists a doubt.", "ωB97M-V": 0.51, "PBE0-D3(BJ)": 0.54, "r²SCAN-D4": 0.39, "LC-ωPBE-D3(BJ)": 0.44, "CCSD(T)": 0.39}], "agreement": {"margin": 0.05, "all methods": {"on_each_member's_sign": {"agree": 2, "disagree": 0}, "on_each_pair's_order": {"agree": 0, "disagree": 0, "too_close_to_tell": 1}}, "PBE0-D3(BJ) against ωB97M-V": {"on_each_member's_sign": {"agree": 2, "disagree": 0}, "on_each_pair's_order": {"agree": 0, "disagree": 0, "too_close_to_tell": 1}, "mean_difference": 0.025, "mean_absolute_difference_as_percent_of_the_mean_size": 4.7, "mean_absolute_difference_in_changes_between_members_as_percent_of_their_mean_size": 20.0}, "r²SCAN-D4 against ωB97M-V": {"on_each_member's_sign": {"agree": 2, "disagree": 0}, "on_each_pair's_order": {"agree": 0, "disagree": 0, "too_close_to_tell": 1}, "mean_difference": -0.125, "mean_absolute_difference_as_percent_of_the_mean_size": 23.4, "mean_absolute_difference_in_changes_between_members_as_percent_of_their_mean_size": 20.0}, "LC-ωPBE-D3(BJ) against ωB97M-V": {"on_each_member's_sign": {"agree": 2, "disagree": 0}, "on_each_pair's_order": {"agree": 0, "disagree": 0, "too_close_to_tell": 1}, "mean_difference": -0.07, "mean_absolute_difference_as_percent_of_the_mean_size": 13.1, "mean_absolute_difference_in_changes_between_members_as_percent_of_their_mean_size": 0.0}, "CCSD(T) against ωB97M-V": {"on_each_member's_sign": {"agree": 2, "disagree": 0}, "on_each_pair's_order": {"agree": 0, "disagree": 0, "too_close_to_tell": 1}, "mean_difference": -0.1, "mean_absolute_difference_as_percent_of_the_mean_size": 18.7, "mean_absolute_difference_in_changes_between_members_as_percent_of_their_mean_size": 80.0}}}]}